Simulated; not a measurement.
{"formula": "ZnO", "space_group": "P3m1", "property": "phonon spectrum", "method": {"name": "harmonic phonons by finite displacements in r²SCAN", "program": "The DFT code for the forces and phonopy 4.13 for the dynamical matrices, with our own scripts for the force constants, their interpolation and the sums", "known_error": "In our tests of r²SCAN on insulators without moments, the highest optical frequency at Γ, without any longitudinal shift, was typically 1.3% from the measured one (91 crystals) and the entropy at 298 K 1.2% (62), with nine in ten within about 6 and 4%, but one soft polar mode was 30% too low. Those tests had phonopy's usual interpolation, and not this one, which hasn't been tested against measurement. It's least sure for the softest sound waves, which it can make too stiff or too soft, and so for the displacements, above all in layers, chains or molecules."}, "notes": ["The force constants are from frozen waves at 8 distinct wavevectors, on a superlattice that is at least 11 Å across.", "The LO–TO splitting is from Born charges and ε∞ found by perturbation theory with r²SCAN.", "The optical frequencies at Γ are without the shift of the longitudinal modes.", "The sums over the modes are given whether or not the crystal survives to each temperature, and leave out anharmonicity and thermal expansion.", "An instability between the calculated wavevectors could be missed, as could a weak one to a uniform strain.", "The Debye temperature is that of a Debye spectrum with the same mean frequency, and can lie far from the usual one, which rests on the sound waves.", "The remaining notes are on the crystal's structure and ground state.", "The gap of an oxide of Zn, Cd, In or tetravalent Sn in r²SCAN is often half the real one."], "values": {"has_imaginary_modes": false, "highest_frequency_cm-1": 564, "optical_frequencies_at_gamma_cm-1": [49, 49, 50, 50, 80, 80, 81, 81, 90, 90, 132, 132, 227, 227, 261, 381, 395, 395, 403, 403, 405, 405, 421, 421, 422, 422, 430, 430, 547, 550, 552, 558, 560], "highest_longitudinal_frequency_at_gamma_cm-1": 564, "frequencies_at_zone_boundary_cm-1": {"A": [26, 26, 27, 27, 67, 67, 69, 69, 69, 69, 87, 87, 88, 88, 186, 187, 252, 252, 397, 397, 398, 398, 412, 412, 414, 414, 427, 427, 428, 428, 547, 548, 554, 557, 558, 561], "M": [86, 102, 102, 106, 106, 114, 123, 124, 130, 131, 148, 160, 240, 246, 258, 262, 264, 264, 432, 433, 443, 444, 444, 450, 465, 466, 470, 476, 479, 490, 538, 540, 545, 548, 549, 550], "L": [91, 91, 99, 109, 114, 115, 118, 129, 130, 136, 147, 155, 243, 248, 252, 259, 266, 267, 433, 435, 436, 441, 452, 454, 456, 470, 473, 473, 480, 488, 539, 541, 544, 547, 549, 550]}, "dispersion_cm-1": {"(ζ, 0, 0)": {"ζ = 0": [0, 0, 0, 49, 49, 50, 50, 80, 80, 81, 81, 90, 90, 132, 132, 227, 227, 261, 381, 395, 403, 403, 405, 405, 421, 421, 422, 422, 430, 430, 547, 550, 552, 558, 560, 564], "ζ = 1/4*": [67, 73, 85, 86, 89, 93, 107, 108, 115, 140, 144, 162, 166, 194, 196, 229, 230, 244, 404, 421, 426, 428, 429, 430, 447, 448, 457, 467, 468, 491, 529, 541, 542, 556, 557, 561], "ζ = 1/2": [86, 102, 102, 106, 106, 114, 123, 124, 130, 131, 148, 160, 240, 246, 258, 262, 264, 264, 432, 433, 443, 444, 444, 450, 465, 466, 470, 476, 479, 490, 538, 540, 545, 548, 549, 550]}, "(ζ, ζ, 0)": {"ζ = 0": [0, 0, 0, 49, 49, 50, 50, 80, 80, 81, 81, 90, 90, 132, 132, 227, 227, 261, 381, 395, 403, 403, 405, 405, 421, 421, 422, 422, 430, 430, 547, 550, 552, 558, 560, 564], "ζ = 1/3": [108, 109, 109, 118, 132, 144, 146, 155, 162, 169, 175, 179, 232, 239, 245, 250, 250, 250, 444, 447, 448, 453, 461, 465, 484, 493, 499, 508, 515, 519, 522, 524, 528, 529, 530, 531], "ζ = 1/2": [86, 102, 102, 106, 106, 114, 123, 124, 130, 131, 148, 160, 240, 246, 258, 262, 264, 264, 432, 433, 443, 444, 444, 450, 465, 466, 470, 476, 479, 490, 538, 540, 545, 548, 549, 550]}, "(0, 0, ζ)": {"ζ = 0": [0, 0, 0, 49, 49, 50, 50, 80, 80, 81, 81, 90, 90, 132, 132, 227, 227, 261, 395, 395, 403, 403, 405, 405, 421, 421, 422, 422, 430, 430, 547, 550, 552, 557, 558, 561], "ζ = 1/4*": [13, 13, 35, 39, 39, 60, 60, 75, 75, 85, 85, 89, 89, 101, 161, 209, 242, 259, 396, 396, 401, 401, 408, 408, 417, 417, 425, 425, 429, 429, 547, 549, 553, 558, 558, 561], "ζ = 1/2": [26, 26, 27, 27, 67, 67, 69, 69, 69, 69, 87, 87, 88, 88, 186, 187, 252, 252, 397, 397, 398, 398, 412, 412, 414, 414, 427, 427, 428, 428, 547, 548, 554, 557, 558, 561]}}, "density_of_states": {"bin_width_cm-1": 40, "percent_of_modes": [0, 3, 15, 13, 4, 5, 9, 0, 0, 1, 11, 16, 6, 16, 1]}, "mean_frequency_cm-1": 318, "mean_frequency_by_element_cm-1": {"Zn": 185, "O": 452}, "debye_temperature_of_the_mean_frequency_K": 611, "widest_gap_cm-1": 114, "branch_groups": [{"branches": 18, "range_cm-1": [0, 267], "kinetic_energy_percent": {"Zn": 91}}, {"branches": 18, "range_cm-1": [381, 564], "kinetic_energy_percent": {"O": 91}}], "zero_point_energy_meV_per_atom": 59.2, "vibrational_free_energy_meV_per_atom": {"50 K": 59, "100 K": 57, "200 K": 46, "298 K": 27, "600 K": -68, "1000 K": -251}, "vibrational_entropy_J_per_K_mol_atoms": {"50 K": 1.7, "100 K": 6.2, "200 K": 14.8, "298 K": 22.1, "600 K": 37.4, "1000 K": 49.7}, "isochoric_heat_capacity_J_per_K_mol_atoms": {"50 K": 4.0, "100 K": 9.0, "200 K": 16.2, "298 K": 19.9, "600 K": 23.5, "1000 K": 24.4}, "isochoric_specific_heat_at_298_K_J_per_g_K": 0.49, "mean_on_site_force_constant_N_per_m": {"Zn": 177, "O": 205}, "rms_displacement_along_one_axis_at_298_K_Å": {"Zn": 0.087, "O": 0.084}, "rms_displacement_along_one_axis_at_0_K_Å": {"Zn": 0.043, "O": 0.054}, "rms_displacement_by_axis_at_298_K_Å": {"Zn": {"c": 0.088, "perpendicular to c": 0.086}, "O": {"c": 0.085, "perpendicular to c": 0.084}}}, "measured": ["Measured on ZnO (wurtzite, P63mc): Debye temperature 416 K (calorimetric, low-temperature limit).", "Measured on ZnO (wurtzite, P63mc): Debye temperature 416 K (extrapolated to 0 K).", "Measured on ZnO (zincite, P63mc): heat capacity 20.12 J/(K·mol of atoms) (298 K).", "Measured on ZnO (P63mc): heat capacity 40.42 J/(mol K) (298.15 K, evaluated compilation).", "Measured on ZnO (wurtzite, P63mc): heat capacity 40.2 J/(mol K), or 20.1 J/(K·mol of atoms) (298 K).", "Measured on ZnO (P63mc): highest zone-centre phonon 551.7 cm⁻¹ (single crystal, 10 K, inelastic neutron scattering).", "Measured on ZnO (P63mc): highest zone-centre phonon 552 cm⁻¹ (the silent B1 mode, at 10 K, by inelastic neutron scattering, on a single crystal).", "Measured on ZnO (P63mc): standard entropy 21.82 J/(K·mol of atoms) (single crystal, 298.15 K, calorimetry).", "Measured on ZnO (zincite, P63mc): standard entropy 43.64 J/(mol K) (298 K).", "Measured on ZnO (P63mc): standard entropy 44 J/(mol K) (298 K).", "Measured on ZnO (P63mc): zone-centre LO phonon 72 meV (approximate).", "Measured on ZnO (wurtzite, P63mc): zone-centre LO phonon 583 cm⁻¹ (E1, bulk, Raman).", "Measured on ZnO (wurtzite, P63mc): zone-centre LO phonon 574 cm⁻¹ (A1, bulk sample, Raman spectroscopy)."], "structure": {"cell": {"a": 3.229, "c": 15.686}, "sites": [["Zn", "1a", 0, 0, 0], ["Zn", "1a", 0, 0, 0.3334], ["Zn", "1a", 0, 0, 0.6665], ["Zn", "1b", "1/3", "2/3", 0.1669], ["Zn", "1b", "1/3", "2/3", 0.4999], ["Zn", "1c", "2/3", "1/3", 0.8334], ["O", "1a", 0, 0, 0.1261], ["O", "1a", 0, 0, 0.4592], ["O", "1a", 0, 0, 0.7927], ["O", "1b", "1/3", "2/3", 0.2927], ["O", "1b", "1/3", "2/3", 0.6258], ["O", "1c", "2/3", "1/3", 0.9592]], "relaxed_in": "r²SCAN", "starting_structure": "a calculated one from the Alexandria database"}, "ground_state": {"method": "r²SCAN", "program": "dft", "energy_above_hull_meV_per_atom": 0, "magnetic_order": "none"}, "notes_on_the_results": {"notes": ["For the interpolation, each force constant, apart from the dipoles' part, which is summed by Ewald's method, is shared among its pair's periodic images, with weights that fall as the seventh power of their distance, and the shares are then adjusted to meet Born and Huang's conditions of rotational invariance and zero stress. That leaves the modes at the superlattice's own wavevectors as they were calculated.", "The zone's boundary is listed only where a wave doubles the cell. The softest mode there has 81% of its kinetic energy on Zn and 19% on O, and moves the atoms mostly perpendicular to c.", "The dispersion's lines are in the reciprocal axes of the conventional cell, and run from Γ up to the wave that doubles the primitive cell. A point with * is interpolated, which is least sure for the lowest branches, and can make a real mode imaginary, or an imaginary one real. At ζ = 0 the longitudinal modes have their shift for that direction."]}, "run_times": {"this_property": ["r²SCAN single point (12 atoms, 216 k-points): 16 s on 4 vCPUs (AMD EPYC).", "r²SCAN single point, 138 runs: from 8 s (12 atoms, 216 k-points) to 67 s (72 atoms, 36 k-points) on 16 vCPUs (AMD EPYC), summing to 68 min.", "r²SCAN DFPT permittivity and Born charges with their ground state (12 atoms, 200 k-points, 675-point k-mesh for the density and further k-points of its own for the field's response): 65 s on 16 vCPUs (AMD EPYC).", "phonopy, phonon spectrum and thermal properties from given force constants (12 atoms): 4 s on 4 vCPUs (AMD EPYC).", "phonopy, phonon spectrum and thermal properties from given force constants (12 atoms): 31 s on 1 vCPU (Intel Xeon).", "phonopy, phonon density of states from given force constants (12 atoms): 13 s on 1 vCPU (Intel Xeon).", "phonopy, phonon dispersion from given force constants (12 atoms): 1 s on 1 vCPU (Intel Xeon).", "Together these used 18 vCPU-hours."]}}